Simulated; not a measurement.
{"formula": "ScMg3Cu8", "space_group": "P3m1", "property": "electric field gradients and quadrupole couplings", "method": {"name": "r²SCAN", "program": "dft", "known_error": "In our tests on 74 crystals, 83 quadrupole couplings of various elements lay typically 10% from the measured ones, and within 25% four times in five, though small ones can be far off."}, "notes": ["The gradients are for atoms at rest. Vzz is the tensor's principal value of largest size. A coupling is the size of eQVzz/h, for the isotope's tabulated quadrupole moment Q (Stone, IAEA, INDC(NDS)-0833, 2021). A site's number counts its element's sites in the structure's order."], "caution": "Some of these results are doubtful; see the notes after them.", "structure": {"cell": {"a": 4.942, "c": 8.035}, "sites": [["Sc", "1a", 0, 0, 0], ["Mg", "1a", 0, 0, 0.3818], ["Mg", "1b", "1/3", "2/3", 0.4959], ["Mg", "1b", "1/3", "2/3", 0.8659], ["Cu", "1c", "2/3", "1/3", 0.4329], ["Cu", "1c", "2/3", "1/3", 0.9362], ["Cu", "3d", 0.4972, 0.5028, 0.1858], ["Cu", "3d", 0.8347, 0.1653, 0.6864]], "relaxed_in": "r²SCAN", "starting_structure": "a calculated one from the Alexandria database"}, "values": {"sites": {"Sc": {"Vzz_1e21_V_per_m2": -0.94, "asymmetry": 0.0, "isotope": "45Sc", "quadrupole_coupling_size_MHz": 4.99, "highest_NQR_line_MHz": 1.07}, "Mg1": {"Vzz_1e21_V_per_m2": -0.32, "asymmetry": 0.0, "isotope": "25Mg", "quadrupole_coupling_size_MHz": 1.52, "highest_NQR_line_MHz": 0.456}, "Mg2": {"Vzz_1e21_V_per_m2": -0.17, "asymmetry": 0.0, "isotope": "25Mg", "quadrupole_coupling_size_MHz": 0.805, "highest_NQR_line_MHz": 0.241}, "Mg3": {"Vzz_1e21_V_per_m2": 0.22, "asymmetry": 0.0, "isotope": "25Mg", "quadrupole_coupling_size_MHz": 1.04, "highest_NQR_line_MHz": 0.311}, "Cu1": {"Vzz_1e21_V_per_m2": -4.1, "asymmetry": 0.0, "Vzz_axis": "along c", "isotope": "63Cu", "quadrupole_coupling_size_MHz": 21.8, "highest_NQR_line_MHz": 10.9}, "Cu2": {"Vzz_1e21_V_per_m2": -4.3, "asymmetry": 0.0, "Vzz_axis": "along c", "isotope": "63Cu", "quadrupole_coupling_size_MHz": 22.9, "highest_NQR_line_MHz": 11.4}, "Cu3": {"Vzz_1e21_V_per_m2": -4.01, "asymmetry": 0.11, "Vzz_axis": "at right angles to c", "isotope": "63Cu", "quadrupole_coupling_size_MHz": 21.3, "highest_NQR_line_MHz": 10.7}, "Cu4": {"Vzz_1e21_V_per_m2": -4.6, "asymmetry": 0.16, "Vzz_axis": "at right angles to c", "isotope": "63Cu", "quadrupole_coupling_size_MHz": 24.4, "highest_NQR_line_MHz": 12.3}}}, "ground_state": {"method": "r²SCAN", "program": "dft", "energy_above_hull_meV_per_atom": 7, "magnetic_order": "none"}, "notes_on_the_results": {"notes": ["By Löwdin's projections, Cu1's d orbitals hold 9.83 electrons, and dxy + dx²−y² − (dxz + dyz)/2 − dz² is +0.02, with z along the axis of Vzz; Cu2's d orbitals hold 9.77 electrons, and dxy + dx²−y² − (dxz + dyz)/2 − dz² is 0.00, with z along the axis of Vzz; Cu4's d orbitals hold 9.80 electrons, and dxy + dx²−y² − (dxz + dyz)/2 − dz² is +0.01, with z along the axis of Vzz. These counts move charge from anions to cations, so they compare only between sites with like neighbours, and to about 0.03 electron. A positive imbalance makes Vzz more positive, but uneven p orbitals, which aren't counted, often outweigh it.", "At Sc, Mg1, Mg2 and Mg3, a coarser mesh of k-points may change the gradient by up to a quarter, or by 0.04 × 10²¹ V/m² where it is small."]}, "run_times": {"this_property": ["r²SCAN single point with electric field gradients (12 atoms, 1,352 k-points): 56 s on 16 vCPUs (Intel Xeon).", "r²SCAN single point with electric field gradients (12 atoms, 600 k-points): 65 s on 4 vCPUs (Intel Xeon).", "r²SCAN single point (12 atoms, 600 k-points): 1.8 min on 4 vCPUs (Intel Xeon).", "Together these used 27 vCPU-minutes."]}}